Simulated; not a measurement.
{"formula": "Ta2MoCo", "space_group": "P4/mmm", "property": "magnetic moments under pressure", "method": {"name": "r²SCAN, from cells of slightly less and more volume with the shape and atoms relaxed, at 0 K", "program": "dft", "known_error": "In our tests of r²SCAN on three strongly magnetic metals, the net moment's fall with pressure was within 12% of the measured one in two of them, but three times too small in YFe₂, and in 29 crystals whose d ln m/d ln V was 1 or more, another meta-GGA found no magnetic order in half, and typically differed by a factor of two in the rest."}, "notes": ["The values leave out spin–orbit coupling.", "The remaining notes are on the crystal's structure and ground state.", "r²SCAN puts the magnetic metals Cr, Fe and Co too low in energy beside many of their compounds, so one that has been made can seem unstable, most of all where that element is among its competing phases.", "r²SCAN can give a metal moments that are too large, or that the real one lacks, and can choose the wrong order."], "values": {"log_moment_slope_with_log_volume": 1.48, "hydrostatic_bulk_modulus_GPa": 221}, "structure": {"cell": {"a": 3.186, "c": 6.157}, "sites": [["Ta", "2g", 0, 0, 0.2544], ["Mo", "1c", 0.5, 0.5, 0], ["Co", "1d", 0.5, 0.5, 0.5]], "relaxed_in": "r²SCAN", "starting_structure": "a calculated one from the Alexandria database"}, "ground_state": {"method": "r²SCAN", "program": "dft", "energy_above_hull_meV_per_atom": 30, "magnetic_order": "ferromagnetic"}, "notes_on_the_results": {"notes": ["With 2% less and more volume (steps of 0.02 in ln V), and the shape and atoms relaxed, in the same magnetic order, the pressure changes by +4.61 and −4.25 GPa, which is a bulk modulus of 221 GPa. Each 1% of volume changes a by 0.32% and c by 0.37%.", "The integral of the spin density's size, which is 0.47 μB per atom, changes by −2.88% when squeezed and by +3.03% when stretched, so d ln m/d ln V is 1.48. The net moment changes by +0.003 and −0.003 μB per formula unit."]}, "run_times": {"this_property": ["r²SCAN relaxation in a fixed cell, 5 runs (4 atoms, 3,388 k-points, spin-polarised): from 10 s (3 steps) to 13 s (2 steps) on 16 vCPUs (AMD EPYC), summing to 55 s."]}}